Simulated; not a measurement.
{"formula": "Zn2MoO4(TeO3)", "space_group": "P2_1", "property": "relaxed structure and ground state", "method": {"name": "PBE", "program": "VASP 6.6.1", "in_general": "The crystal is relaxed with density functional theory in VASP, a plane-wave PAW code, using PBE, a GGA functional, with spin. DFT starts from a learned potential's guess (PET-MAD or PET-OMat) where that lies near the starting structure, and from the starting structure too where the guess goes far. A few collinear magnetic orders are tried wherever a moment survives, and the relaxation keeps the starting symmetry unless such an order lowers it. All this is at 0 K, for perfectly ordered crystals, without zero-point energy, spin–orbit coupling, a Hubbard U or long-range dispersion forces. VASP gives the energies, forces and stresses, and our own optimiser moves the atoms and the cell, with the stress corrected for the finite cutoff."}, "values": {"volume_Å3_per_atom": 15.07, "density_g_per_cm3": 4.67, "formation_energy_eV_per_atom": -1.553, "band_gap_eV": 3.36, "least_direct_gap_eV": 3.36, "magnetic_order": "none"}, "structure": {"cell": {"a": 5.211, "b": 8.762, "c": 7.396, "beta": 100.96}, "sites": [["Zn", "2a", 0.0274, 0, 0.26], ["Zn", "2a", 0.4405, 0.1692, 0.9757], ["Mo", "2a", 0.4105, 0.6668, 0.4797], ["Te", "2a", 0.0056, 0.877, 0.8597], ["O", "2a", 0.1868, 0.3396, 0.9486], ["O", "2a", 0.2076, 0.6936, 0.8754], ["O", "2a", 0.1972, 0.5287, 0.5454], ["O", "2a", 0.2501, 0.8443, 0.44], ["O", "2a", 0.2427, 0.9896, 0.0416], ["O", "2a", 0.2973, 0.1848, 0.3464], ["O", "2a", 0.5114, 0.1032, 0.7323]], "relaxed_in": "PBE", "starting_structure": "a measured one from the Crystallography Open Database", "before_relaxation": {"space_group": "P2_1", "cell": {"a": 5.178, "b": 8.409, "c": 7.241, "beta": 99.35}, "sites": [["Zn", "2a", 0.022, 0, 0.2605], ["Zn", "2a", 0.4488, 0.1796, 0.9894], ["Mo", "2a", 0.4222, 0.6718, 0.4842], ["Te", "2a", 0.0161, 0.8909, 0.855], ["O", "2a", 0.1885, 0.3497, 0.9567], ["O", "2a", 0.2038, 0.6986, 0.8655], ["O", "2a", 0.2233, 0.5185, 0.551], ["O", "2a", 0.2439, 0.848, 0.4499], ["O", "2a", 0.2551, 0.9883, 0.0461], ["O", "2a", 0.2916, 0.1963, 0.3427], ["O", "2a", 0.4939, 0.1125, 0.7319]]}}, "measured": ["Measured at 293 K: a = 5.178 Å, b = 8.409 Å, c = 7.241 Å and β = 99.35° (Nguyen et al., Inorganic Chemistry, 2011; COD 4325287). The relaxed volume is 6.6% larger. In the measured cell, the relaxed fractional coordinates put every atom within 0.19 Å of its measured place."], "notes_on_the_results": {"notes": ["Relaxed Zn₂MoO₄(TeO₃): space group P2_1, 22 atoms in the primitive cell, 15.07 Å³ per atom, 4.67 g/cm³", "Neighbours: Zn1 has 6 O at 2.04 to 2.22 Å [ZnO₆ octahedron, angles 73 to 107°]. Zn2 has 4 O (1 at 1.96, 1 at 1.98 and 2 at 1.99 Å) [ZnO₄ tetrahedron, angles 101 to 121°]. Mo has 4 O at 1.76 to 1.80 Å [MoO₄ tetrahedron]. Te has 3 O (2 at 1.91 and 1 at 1.92 Å) [TeO₃ trigonal pyramid]. O1 and O2 have 1 Te at 1.91 Å and 2 Zn (1 at 1.96 to 1.98 and 1 at 2.22 Å). O3, O4, O6 and O7 have 1 Mo at 1.76 to 1.80 Å and 1 Zn at 1.99 to 2.16 Å (Mo–O–Zn 124 to 150°). O5 has 1 Te at 1.92 Å and 2 Zn at 1.99 and 2.14 Å. The shortest Zn–Mo distance is 3.50 Å and Zn–Zn 3.60 Å.", "Formation energy: −1.553 eV per atom, from hcp Zn (space group P6_3/mmc), bcc Mo (space group Im-3m), trigonal Te (space group P3_121) and O₂ molecules.", "Magnetism: no moments survive from a start with parallel spins.", "Band gap (PBE): 3.36 eV, direct, at Γ."]}, "run_times": {"this_calculation": ["The learned potential PET-MAD, first guess at the structure, which DFT may not use (22 atoms): 12 s on 4 vCPUs (AMD EPYC).", "VASP, PBE single point, 2 runs (22 atoms): 93 s (20 k-points, spin-polarised, light settings) and 2.1 min (60 k-points) on 32 vCPUs (AMD EPYC).", "The learned potential PET-OMat, finite-difference Hessian to precondition DFT's relaxation (22 atoms): 13 s on 4 vCPUs (AMD EPYC).", "VASP, PBE relaxation (22 atoms, 20 k-points, 6 steps): 3.8 min on 32 vCPUs (AMD EPYC).", "VASP, PBE single point with band energies (22 atoms, 36 k-points, bands at 78 k-points): 4.5 min on 32 vCPUs (AMD EPYC).", "Together these used 6.4 vCPU-hours."]}}